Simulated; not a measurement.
{"material": "amorphous Si₀.₇Y₀.₃O₁.₈₅ on GaAs", "family": "amorphous insulators on silicon, germanium and other cubic channels", "design": {"channel": "GaAs", "host": "Si", "guest": "Y", "share": 0.3, "nitrogen": 0}, "what": "one cell of amorphous Si₀.₇Y₀.₃O₁.₈₅", "formula": "Y12O74Si28", "method": "Quenched from the melt with the learned potential PET-MAD, which also gave the vibrations, and relaxed with its cell in r²SCAN (our DFT code). The gap with vibrations is from one snapshot, so its difference from the gap at rest is noisy. A gap is at Γ. It passes over one filled level for every 20 anions, and up to as many empty ones that are spread over fewer than ten atoms. The optical permittivity is from r²SCAN in VASP.", "check_against_measurements": {"summary": "This method failed its check, against internal photoemission from one group on 12 channels and photoemission from seven groups on silicon. Between channels, a change in the insulator's conduction edge over the channel's valence edge was 0.68 eV off (root mean square), where 0.5 was allowed and predicting no change gives 0.70. A change of insulator was 0.69 eV off for electrons, against 0.64, and 0.87 for holes, against 0.92. Without silica, both were about twice as far off as predicting no change. Against internal photoemission, the conduction edges of insulators other than silica lay 0.5 eV too low on silicon, on average, and 0.5 eV too high on germanium. Barriers for holes were 0.7 eV too high on average, and Al₂O₃'s and HfO₂'s on silicon 0.9 to 2.3 eV too high. Nine of the alloy channels weren't compared, SiGe among them. The channel's gap, which the barrier for electrons subtracts, is unchecked, as are the density, the permittivity and the bonds.", "properties": {}}, "caveats": ["By our own rule, a cell is partly crystallised if its cations' strongest Bragg peak is over half a perfect crystal's. Glassy ones have 0.15 to 0.4 of it, and some lie between.", "The hybrid's gaps of these glasses can miss those of real films by about 2 eV either way. Silica's is 9.9 eV against a measured 8.9 (Afanas'ev and Stesmans, 2000)."], "quench_ps": 13.8, "partly_crystallised": false, "density_g_cm3": 3.098, "optical_permittivity_zz": 2.611, "gap_ev": {"r2scan": 4.844, "hse06": 5.918, "dielectric_dependent_pbe0": 7.939, "dielectric_dependent_pbe0_with_vibrations": 7.62}, "cations": {"Si": {"anions_around": 4.0, "median_bond_angstrom": 1.627}, "Y": {"anions_around": 6.417, "median_bond_angstrom": 2.329}}, "largest_force_left_ev_angstrom": 0.04, "structure_from_learned_potential": {"lattice_angstrom": [[11.756, 0.0, 0.0], [0.0, 11.756, 0.0], [0.0, 0.0, 11.756]], "sites_fractional": [["O", 0.4021, 0.9333, 0.6649], ["O", 0.8092, 0.7408, 0.8061], ["O", 0.035, 0.6758, 0.1589], ["Si", 0.4749, 0.2188, 0.2806], ["O", 0.8054, 0.1989, 0.4949], ["Y", 0.022, 0.1869, 0.5966], ["Si", 0.7149, 0.2014, 0.6012], ["O", 0.0306, 0.8906, 0.1115], ["Y", 0.8437, 0.9491, 0.4278], ["O", 0.1792, 0.7757, 0.9974], ["O", 0.8432, 0.5127, 0.6479], ["O", 0.0496, 0.0393, 0.6992], ["O", 0.8229, 0.9696, 0.0716], ["O", 0.9516, 0.7444, 0.969], ["O", 0.4401, 0.1576, 0.4001], ["Y", 0.8001, 0.59, 0.4952], ["Si", 0.7204, 0.1584, 0.2602], ["Y", 0.5818, 0.8074, 0.5301], ["O", 0.0163, 0.8226, 0.7723], ["Y", 0.7741, 0.4253, 0.1896], ["O", 0.6861, 0.7081, 0.3778], ["Si", 0.0174, 0.7318, 0.4632], ["Si", 0.7745, 0.0399, 0.806], ["Si", 0.6045, 0.6468, 0.2904], ["O", 0.4178, 0.8855, 0.4493], ["O", 0.6125, 0.2462, 0.2795], ["O", 0.2559, 0.9829, 0.0777], ["O", 0.6512, 0.4469, 0.026], ["Si", 0.6905, 0.8023, 0.8322], ["O", 0.4492, 0.1218, 0.1872], ["O", 0.5459, 0.715, 0.173], ["O", 0.5627, 0.361, 0.8351], ["Si", 0.286, 0.2174, 0.712], ["O", 0.9355, 0.1665, 0.029], ["O", 0.4143, 0.3396, 0.2588], ["O", 0.717, 0.0379, 0.3161], ["Y", 0.3401, 0.6369, 0.8541], ["O", 0.8967, 0.7711, 0.5137], ["Si", 0.8675, 0.2982, 0.4083], ["O", 0.215, 0.5764, 0.7189], ["O", 0.9963, 0.2907, 0.4416], ["Si", 0.3298, 0.8824, 0.556], ["O", 0.5948, 0.7573, 0.7408], ["O", 0.31, 0.8908, 0.8639], ["O", 0.9162, 0.3815, 0.0968], ["Y", 0.4753, 0.4415, 0.1104], ["Si", 0.4039, 0.6862, 0.2319], ["Si", 0.8148, 0.1032, 0.032], ["Si", 0.5343, 0.7954, 0.0426], ["O", 0.8285, 0.244, 0.2825], ["O", 0.2842, 0.5481, 0.4991], ["O", 0.475, 0.6657, 0.3551], ["Y", 0.3684, 0.964, 0.2566], ["O", 0.8101, 0.4238, 0.3964], ["Si", 0.0097, 0.2989, 0.0432], ["Si", 0.2186, 0.9104, 0.9668], ["O", 0.7167, 0.1564, 0.1181], ["O", 0.2962, 0.7535, 0.5959], ["O", 0.0818, 0.8361, 0.3989], ["O", 0.345, 0.3052, 0.8001], ["O", 0.219, 0.9582, 0.529], ["O", 0.168, 0.2753, 0.6764], ["O", 0.3264, 0.7921, 0.2239], ["O", 0.449, 0.5924, 0.7217], ["Si", 0.0535, 0.7641, 0.0554], ["Si", 0.125, 0.9666, 0.4276], ["O", 0.6473, 0.5623, 0.8217], ["O", 0.7167, 0.3294, 0.6479], ["O", 0.9941, 0.5952, 0.8109], ["O", 0.6907, 0.9346, 0.7968], ["O", 0.6008, 0.5136, 0.2596], ["Y", 0.4112, 0.4793, 0.3972], ["O", 0.8701, 0.812, 0.2435], ["Si", 0.9078, 0.9234, 0.17], ["O", 0.0625, 0.3441, 0.9262], ["Y", 0.1035, 0.0791, 0.1574], ["O", 0.0156, 0.0361, 0.4696], ["O", 0.1074, 0.9738, 0.9129], ["Y", 0.0777, 0.4355, 0.7745], ["O", 0.0974, 0.662, 0.5481], ["O", 0.7307, 0.1118, 0.9194], ["O", 0.4773, 0.0418, 0.8569], ["O", 0.1072, 0.2518, 0.1279], ["O", 0.8164, 0.6007, 0.2042], ["Si", 0.4727, 0.2224, 0.5218], ["O", 0.3914, 0.4733, 0.9399], ["O", 0.4887, 0.354, 0.4966], ["Si", 0.4359, 0.3503, 0.8893], ["O", 0.8968, 0.998, 0.8485], ["Si", 0.0229, 0.9588, 0.8013], ["O", 0.1933, 0.0158, 0.3158], ["O", 0.7048, 0.9211, 0.5315], ["O", 0.3635, 0.5614, 0.2018], ["O", 0.4364, 0.7208, 0.9875], ["O", 0.6488, 0.7903, 0.9645], ["Si", 0.9209, 0.6771, 0.2386], ["Si", 0.823, 0.3945, 0.7104], ["Si", 0.5811, 0.6179, 0.7139], ["Si", 0.664, 0.4414, 0.8878], ["O", 0.2777, 0.0928, 0.7712], ["Si", 0.227, 0.6301, 0.5912], ["O", 0.3677, 0.1958, 0.6038], ["O", 0.9401, 0.3228, 0.7017], ["O", 0.9441, 0.0246, 0.2516], ["O", 0.7873, 0.3972, 0.8458], ["O", 0.6298, 0.6175, 0.5843], ["O", 0.7753, 0.117, 0.6937], ["Y", 0.5355, 0.0984, 0.0156], ["Si", 0.3719, 0.993, 0.7878], ["O", 0.4563, 0.275, 0.0045], ["O", 0.5882, 0.1626, 0.5701], ["Si", 0.9444, 0.7178, 0.8318], ["O", 0.9681, 0.6412, 0.365], ["O", 0.5098, 0.9208, 0.0915]]}, "structure_after_r2scan": {"lattice_angstrom": [[11.953, 0.11, 0.053], [0.11, 11.623, 0.225], [0.053, 0.225, 11.725]], "sites_fractional": [["O", 0.4004, 0.931, 0.6625], ["O", 0.8112, 0.7409, 0.82], ["O", 0.0448, 0.6754, 0.1699], ["Si", 0.4791, 0.2124, 0.28], ["O", 0.8033, 0.1935, 0.49], ["Y", 0.0336, 0.1915, 0.5925], ["Si", 0.7171, 0.2013, 0.5994], ["O", 0.0288, 0.8914, 0.1082], ["Y", 0.8462, 0.9637, 0.4349], ["O", 0.1811, 0.7741, 0.0012], ["O", 0.848, 0.513, 0.6455], ["O", 0.0508, 0.0385, 0.6958], ["O", 0.8235, 0.9743, 0.0748], ["O", 0.9591, 0.7354, 0.9763], ["O", 0.4483, 0.1554, 0.4047], ["Y", 0.7966, 0.5918, 0.4917], ["Si", 0.7219, 0.1636, 0.2562], ["Y", 0.5836, 0.8157, 0.5321], ["O", 0.0153, 0.8216, 0.777], ["Y", 0.774, 0.4314, 0.1837], ["O", 0.6697, 0.7044, 0.3762], ["Si", 0.0147, 0.7356, 0.47], ["Si", 0.7786, 0.0408, 0.8105], ["Si", 0.5901, 0.6396, 0.2948], ["O", 0.4176, 0.8833, 0.4466], ["O", 0.6119, 0.2476, 0.276], ["O", 0.2544, 0.9826, 0.0732], ["O", 0.6517, 0.4367, 0.0231], ["Si", 0.6922, 0.801, 0.8425], ["O", 0.4595, 0.1133, 0.1899], ["O", 0.5325, 0.7159, 0.1784], ["O", 0.5638, 0.3591, 0.8312], ["Si", 0.2906, 0.2207, 0.7112], ["O", 0.9367, 0.1697, 0.0256], ["O", 0.4105, 0.3309, 0.2535], ["O", 0.7225, 0.0395, 0.312], ["Y", 0.3389, 0.6401, 0.8544], ["O", 0.8934, 0.7785, 0.5121], ["Si", 0.8624, 0.3, 0.4065], ["O", 0.2168, 0.5764, 0.7251], ["O", 0.9895, 0.2962, 0.4389], ["Si", 0.3298, 0.8827, 0.5536], ["O", 0.6011, 0.7643, 0.7478], ["O", 0.3111, 0.8868, 0.8637], ["O", 0.9125, 0.3869, 0.086], ["Y", 0.4775, 0.4377, 0.1081], ["Si", 0.3949, 0.6794, 0.2296], ["Si", 0.8167, 0.1101, 0.0313], ["Si", 0.5283, 0.79, 0.044], ["O", 0.8263, 0.2496, 0.2802], ["O", 0.2683, 0.5469, 0.5028], ["O", 0.4607, 0.6458, 0.355], ["Y", 0.3639, 0.9586, 0.2494], ["O", 0.8016, 0.4253, 0.3977], ["Si", 0.0066, 0.3027, 0.0386], ["Si", 0.2192, 0.9091, 0.9655], ["O", 0.7206, 0.1665, 0.1146], ["O", 0.2913, 0.754, 0.5952], ["O", 0.0835, 0.8379, 0.4037], ["O", 0.349, 0.3053, 0.7985], ["O", 0.2216, 0.963, 0.525], ["O", 0.1744, 0.2802, 0.6717], ["O", 0.3164, 0.7865, 0.2271], ["O", 0.4535, 0.6073, 0.7249], ["Si", 0.0575, 0.7625, 0.0606], ["Si", 0.1266, 0.969, 0.4256], ["O", 0.6495, 0.5612, 0.824], ["O", 0.7243, 0.3304, 0.6408], ["O", 0.9908, 0.5927, 0.8121], ["O", 0.6944, 0.9372, 0.8139], ["O", 0.6024, 0.5129, 0.2475], ["Y", 0.3784, 0.4678, 0.3904], ["O", 0.8756, 0.8099, 0.2467], ["Si", 0.9095, 0.9243, 0.172], ["O", 0.0635, 0.3445, 0.9206], ["Y", 0.1022, 0.0791, 0.1518], ["O", 0.021, 0.0438, 0.4667], ["O", 0.1096, 0.9731, 0.909], ["Y", 0.0764, 0.4385, 0.7677], ["O", 0.091, 0.6674, 0.5625], ["O", 0.7357, 0.1191, 0.9178], ["O", 0.4765, 0.0376, 0.8534], ["O", 0.1011, 0.2552, 0.127], ["O", 0.8311, 0.5973, 0.2131], ["Si", 0.4762, 0.2257, 0.5208], ["O", 0.3954, 0.4721, 0.9364], ["O", 0.4837, 0.3594, 0.4883], ["Si", 0.4383, 0.3488, 0.8862], ["O", 0.9005, 0.9991, 0.8506], ["Si", 0.0237, 0.9584, 0.8017], ["O", 0.193, 0.0162, 0.31], ["O", 0.7047, 0.9276, 0.5327], ["O", 0.3583, 0.5551, 0.1955], ["O", 0.4349, 0.7144, 0.9903], ["O", 0.6458, 0.7809, 0.9736], ["Si", 0.93, 0.6755, 0.2467], ["Si", 0.8268, 0.3907, 0.7069], ["Si", 0.5845, 0.6259, 0.719], ["Si", 0.6648, 0.4341, 0.8849], ["O", 0.279, 0.0928, 0.7704], ["Si", 0.2211, 0.633, 0.5956], ["O", 0.3726, 0.1986, 0.6041], ["O", 0.9435, 0.3182, 0.7], ["O", 0.9469, 0.0246, 0.2508], ["O", 0.7853, 0.3873, 0.841], ["O", 0.6361, 0.6275, 0.591], ["O", 0.776, 0.1132, 0.6923], ["Y", 0.5379, 0.094, 0.0107], ["Si", 0.3731, 0.9906, 0.7857], ["O", 0.4583, 0.2695, 0.0025], ["O", 0.5906, 0.1693, 0.574], ["Si", 0.945, 0.7161, 0.8394], ["O", 0.9729, 0.6406, 0.3764], ["O", 0.501, 0.9174, 0.0864]]}, "run_times": ["r²SCAN and HSE06 on the channel's crystal in our DFT code (8 atoms): 46 s on 16 vCPUs (Intel Xeon).", "melt, quench and vibrations of the glass with PET-MAD, 6 runs (114 atoms): 1,018 to 1,078 s each on 4 vCPUs (Intel Xeon).", "r²SCAN relaxation of the glass in our DFT code, 6 runs (114 atoms): 362 to 572 s each on 16 vCPUs (AMD EPYC, Intel Xeon).", "levels of the glass in our DFT code, once with HSE06 and twice with dielectric-dependent PBE0, 6 runs (114 atoms): 192 to 746 s each on 16 vCPUs (AMD EPYC, Intel Xeon).", "melt and quench of the insulator on the channel with PET-MAD, 10 runs (234 atoms): 440 to 1,219 s each on 16 vCPUs (AMD EPYC, Intel Xeon).", "r²SCAN relaxation of the stack in our DFT code, 10 runs (234 atoms): 242 to 496 s each on 16 vCPUs (AMD EPYC, Intel Xeon)."]}